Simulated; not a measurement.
{"formula": "PdGa2Br4Cl4", "space_group": "C2/m", "property": "spin–orbit splittings at the band edges", "method": {"name": "r²SCAN with spin–orbit coupling", "program": "dft", "known_error": "In our tests on 11 semiconductors with no atom heavier than tellurium, r²SCAN's split-off energies were typically 5% under the measured ones (in Carrier and Wei, arXiv:cond-mat/0403409), while its gaps are usually too narrow, and its spin splittings have had only one test against measurement (Sakano et al., arXiv:1205.3005)."}, "notes": ["The bands, and so the gap, were made self-consistent with spin–orbit coupling, with no atom moved.", "The crystal has an inversion, which with time reversal keeps every level twofold, so no band's spins are split.", "Coordinates of k are in the reciprocal axes of the conventional cell."], "caution": "The crystal's structure or ground state is in some doubt; see the notes after the results.", "values": {"r²SCAN_gap_without_the_coupling_eV": 1.67, "r²SCAN_gap_with_the_coupling_eV": 1.61, "valence_top_at": "zone-boundary point k = (1, 0, 0)", "conduction_bottom_at": "zone-boundary point k = (0.5, 0.5, 0)", "valence_spin_splitting_meV": 0, "valence_spin_splitting_coefficient_α_eV_Å": 0, "conduction_spin_splitting_meV": 0, "conduction_spin_splitting_coefficient_α_eV_Å": 0}, "structure": {"cell": {"a": 12.263, "b": 7.412, "c": 6.871, "beta": 92.68}, "sites": [["Pd", "2a", 0, 0, 0], ["Ga", "4i", 0.211, 0, 0.3405], ["Br", "8j", 0.1178, 0.2326, 0.1537], ["Cl", "4i", 0.1601, 0, 0.6356], ["Cl", "4i", 0.3833, 0, 0.3162]], "relaxed_in": "r²SCAN+rVV10", "starting_structure": "a calculated one from the Open Quantum Materials Database"}, "ground_state": {"method": "r²SCAN+rVV10", "program": "dft", "energy_above_hull_meV_per_atom": 1, "magnetic_order": "none"}, "notes_on_the_results": {"notes": ["Without the coupling, the valence edge at the zone-boundary point k = (0.5, 0.5, −0.5) has three levels within 353 meV. With it, the second pair of levels there lies 179 meV lower than the first, and the third 453 meV lower. The closest fit to one threefold level has a split-off energy of 245 meV. That doesn't count as a value, since levels so far apart may be unrelated, and fit by chance.", "Without the coupling, the conduction edge isn't a threefold level that lies clear of the other bands, so it gets no split-off energy.", "The remaining notes are on the crystal's structure and ground state.", "In our tests on crystals of molecules, so narrow a gap in r²SCAN+rVV10 was typically 25 to 40% narrower than HSE06's."]}, "run_times": {"this_property": ["r²SCAN single point, 2 runs (11 atoms): 18 s (30 k-points) and 21 s (135 k-points) on 4 vCPUs (Intel Xeon).", "r²SCAN single point with band energies, 2 runs (11 atoms, 30 k-points): 10 s (bands at 76 k-points) and 10 s (bands at 67 k-points) on 16 vCPUs (Intel Xeon).", "r²SCAN+SOC single point with band energies (11 atoms, 30 k-points, with a search for the band edges over many further k-points): 25 s on 16 vCPUs (Intel Xeon).", "Together these used 15 vCPU-minutes."]}}